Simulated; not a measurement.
{"formula": "Zr2Co3Cu4", "space_group": "Fmmm", "property": "relaxed structure and formation energy", "method": {"name": "r²SCAN", "program": "dft", "known_error": "On magnetic metals in our tests, it missed measured formation enthalpies by 0.08 eV per atom and volumes by 2% on average. Its competing phases and elements may have used any of our builds. Put on one zero, their energies agreed within 0.13 meV per atom in nine of ten, but about one magnetic run in fifty ended in another state."}, "notes": ["A learned potential took the relaxation's first steps, and DFT finished it. No distortion of lower symmetry was looked for, except any that an order of spins or orbitals brings, so the crystal may be unstable against one.", "The hull is built from a list of measured and predicted phases of these elements, in the same method. Most of those were relaxed by a learned potential and then loosely by DFT, which in a few left the potential's cell as it was.", "In our tests the cohesive energies of 22 transition metals missed by 0.4 eV per atom on average, and a compound carries its elements' errors in proportion.", "The states at the Fermi level are averaged over about 0.1 eV.", "A label such as Co1 counts that element's sites, in the structure's order.", "The formation energy is relative to ω-Zr (lower in r²SCAN than its usual form), ferromagnetic fcc Co (lower in r²SCAN than its usual form) and fcc Cu.", "Our list of phases has no other structure of this formula, so none was compared.", "r²SCAN puts the magnetic metals Cr, Fe and Co too low in energy beside many of their compounds, so one that has been made can seem unstable, most of all where that element is among its competing phases. In our tests, the formation energies of CoSb, Co₂P, Zr₂Co, HfCo₂, FeGe, FeSi and Cr₃Si lay about 0.1 to 0.2 eV per atom above measured ones, but those of Pt's alloys with Cr or Fe (CrPt₃, FePt, FePt₃ and Fe₃Pt) lay about as far below.", "r²SCAN can give a metal moments that are too large, or that the real one lacks, and can choose the wrong order."], "structure": {"cell": {"a": 4.674, "b": 8.236, "c": 12.566}, "sites": [["Zr", "8i", 0, 0, 0.3741], ["Co", "4a", 0, 0, 0], ["Co", "8e", 0.25, 0.25, 0], ["Cu", "16m", 0, 0.1627, 0.1739]], "relaxed_in": "r²SCAN", "before_relaxation": {"source": "a guess, made by putting other elements into another crystal's structure, and relaxing or resizing it with learned potentials", "space_group": "Fmmm", "cell": {"a": 4.683, "b": 8.286, "c": 12.528}, "sites": [["Zr", "8i", 0, 0, 0.3713], ["Co", "4a", 0, 0, 0], ["Co", "8e", 0.25, 0.25, 0], ["Cu", "16m", 0, 0.1632, 0.1732]]}}, "values": {"formation_energy_eV_per_atom": -0.216, "energy_above_hull_meV_per_atom": 0, "cohesive_energy_eV_per_atom": 4.79, "band_gap_eV": 0.0, "states_at_fermi_level_per_eV_per_atom": 0.56, "unenhanced_sommerfeld_coefficient_mJ_per_K2_per_mol_of_atoms": 1.33, "density_g_per_cm3": 8.42, "volume_Å3_per_atom": 13.44, "magnetic_order": "ferromagnetic", "kind_of_order_is_decided_in_this_method": true, "net_moment_μB_per_formula_unit": 3.62, "dimensions_of_bonding": 3, "is_polar": false, "nearest_neighbours_Å": {"Co–Co": 2.34, "Cu–Cu": 2.39, "Zr–Cu": 2.76}, "neighbours": {"Zr": "8 Cu (4 at 2.76, 2 at 2.84 and 2 at 2.85 Å), 6 Co (2 at 2.82 and 4 at 2.85 Å) and 1 Zr at 3.16 Å", "Co1": "4 Co at 2.37 Å, 4 Cu at 2.56 Å and 4 Zr at 2.82 Å [icosahedron]", "Co2": "4 Co (2 at 2.34 and 2 at 2.37 Å), 4 Cu at 2.58 Å and 4 Zr at 2.85 Å [icosahedron]", "Cu": "6 Cu at 2.39 to 3.02 Å, 3 Co (1 at 2.56 and 2 at 2.58 Å) and 4 Zr (2 at 2.76, 1 at 2.84 and 1 at 2.85 Å)"}, "lowest_mixture_of_other_formulas": [{"formula": "Zr14Cu51", "space_group": "P-6", "share_of_atoms": 0.566, "formation_energy_eV_per_atom": -0.176, "structure_is_from": "the Materials Project"}, {"formula": "Zr6Co23", "space_group": "Fm-3m", "share_of_atoms": 0.398, "formation_energy_eV_per_atom": -0.195, "structure_is_from": "the Materials Project"}, {"formula": "ZrCo", "space_group": "Pm-3m", "share_of_atoms": 0.036, "formation_energy_eV_per_atom": -0.318, "structure_is_from": "the Materials Project"}], "energy_above_that_mixture_meV_per_atom": -27}, "notes_on_the_results": {"notes": ["The relaxed crystal is itself among the listed phases, one built by analogy with a form of Zr₂Co₃Ni₄."]}, "run_times": {"relaxation_and_ground_state": ["The learned potential PET-OMat, first guess at the structure, which DFT may not use (9 atoms): 9 s on 4 vCPUs (AMD EPYC).", "r²SCAN single point, 5 runs (9 atoms): from 15 s (75 k-points, spin-polarised) to 36 s (480 k-points, spin-polarised, light settings) on 4 vCPUs (AMD EPYC), summing to 2.2 min.", "r²SCAN single point, 12 runs (spin-polarised): from 13 s (9 atoms, 480 k-points, light settings) to 77 s (18 atoms, 240 k-points, light settings) on 16 vCPUs (AMD EPYC), summing to 6.5 min.", "r²SCAN relaxation, 3 runs (spin-polarised): from 18 s (9 atoms, 324 k-points, 5 steps) to 44 s (18 atoms, 384 k-points, 4 steps) on 16 vCPUs (AMD EPYC), summing to 98 s.", "r²SCAN single point with band energies (9 atoms, 768 k-points, bands at 344 k-points, spin-polarised): 28 s on 16 vCPUs (AMD EPYC).", "Together these used 2.4 vCPU-hours."]}}